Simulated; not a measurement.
{"formula": "TlAg2MoCl6", "space_group": "R-3", "property": "relaxed structure and formation energy", "method": {"name": "r²SCAN+U+rVV10 (U = 2.7 eV on Mo)", "program": "our DFT code", "known_error": "On oxides and halides with a U in our tests, it missed measured formation enthalpies by 0.03 eV per atom and volumes by 2% on average. Its competing phases and elements may have used any of our builds. Put on one zero, their energies agreed within 0.13 meV per atom in nine of ten, but about one magnetic run in fifty ended in another state."}, "notes": ["A learned potential took the relaxation's first steps, and DFT finished it. No distortion of lower symmetry was looked for, except any that an order of spins or orbitals brings, so the crystal may be unstable against one.", "The values with spin–orbit coupling rest on a further run, with no atom moved and the spins started along c. All the others leave it out. In our tests on six compounds, our DFT code and VASP differed by 0.01 eV per atom on average in the coupling's effect on the formation energy.", "The hull is built from a list of measured and predicted phases of these elements, in the same method. Most of those were relaxed by a learned potential and then loosely by DFT, which in a few left the potential's cell as it was.", "The energies of the metals with a U, and of O₂, F₂ and Cl₂, each have a shift that is fitted to measured formation enthalpies.", "The formation energy is relative to hcp Tl, fcc Ag, Mo's fitted energy and Cl₂'s fitted energy.", "Our list of phases has no other structure of this formula, so none was compared.", "Its gap is called direct or indirect in the zone of the magnetic cell, which is twice as large as the crystal's primitive cell and folds its bands.", "r²SCAN+U+rVV10 can choose the wrong magnetic order, or give one to a crystal that really has none."], "caution": "Some of these results are doubtful; see the notes after them.", "structure": {"cell": {"a": 6.674, "c": 21.023}, "sites": [["Tl", "3a", 0, 0, 0], ["Ag", "6c", 0, 0, 0.162], ["Mo", "3b", 0, 0, 0.5], ["Cl", "18f", -0.0171, 0.2928, 0.5688]], "relaxed_in": "r²SCAN+U+rVV10 (U = 2.7 eV on Mo)", "before_relaxation": {"source": "a calculated one from the Alexandria database", "space_group": "R-3", "cell": {"a": 6.858, "c": 21.678}, "sites": [["Tl", "3a", 0, 0, 0], ["Ag", "6c", 0, 0, 0.1817], ["Mo", "3b", 0, 0, 0.5], ["Cl", "18f", 0.0083, 0.2997, 0.5649]]}}, "values": {"formation_energy_eV_per_atom": -0.981, "energy_above_hull_meV_per_atom": 33, "band_gap_eV": 3.14, "gap_is_direct": false, "least_direct_gap_eV": 3.16, "density_g_per_cm3": 4.48, "volume_Å3_per_atom": 27.03, "magnetic_order": "antiferromagnetic", "kind_of_order_is_decided_in_this_method": true, "net_moment_μB_per_formula_unit": 0.0, "formation_energy_with_spin_orbit_eV_per_atom": -0.96, "band_gap_with_spin_orbit_eV": 2.98, "dimensions_of_bonding": 3, "is_polar": false, "nearest_neighbours_Å": {"Mo–Cl": 2.48, "Ag–Cl": 2.74, "Tl–Cl": 3.18}, "neighbours": {"Tl": "6 Cl at 3.18 Å and 2 Ag at 3.41 Å [TlCl₆ octahedron, angles 83 to 97°]", "Ag": "6 Cl (3 at 2.74 and 3 at 2.77 Å) and 1 Tl at 3.41 Å [AgCl₆ octahedron, angles 80 to 98°]", "Mo": "6 Cl at 2.48 Å [MoCl₆ octahedron]", "Cl": "1 Mo at 2.48 Å, 2 Ag at 2.74 and 2.77 Å and 1 Tl at 3.18 Å"}, "shortest_distances_of_other_pairs_Å": {"Ag–Mo": 3.85, "Ag–Ag": 3.86}, "lowest_mixture_of_other_formulas": [{"formula": "Tl3Mo2Cl9", "space_group": "R3m", "share_of_atoms": 0.467, "formation_energy_eV_per_atom": -1.269, "structure_is_from": "our own calculations"}, {"formula": "AgCl", "space_group": "Fm-3m", "share_of_atoms": 0.4, "formation_energy_eV_per_atom": -0.617, "structure_is_from": "the Materials Project"}, {"formula": "MoCl3", "space_group": "C2/m", "share_of_atoms": 0.133, "formation_energy_eV_per_atom": -1.308, "structure_is_from": "the Materials Project"}], "energy_above_that_mixture_meV_per_atom": 33}, "notes_on_the_results": {"notes": ["The crystal's relaxation moved far from the starting structure.", "Through its 6 Cl, Tl shares faces with 2 Ag, and corners with 6 Ag and 6 Mo. Through its 6 Cl, Ag shares a face with 1 Tl, edges with 3 Ag and 3 Mo, and corners with 3 Tl. Through its 6 Cl, Mo shares edges with 6 Ag, and corners with 6 Tl.", "Occupations of the d shells' natural orbitals, out of 1 for each spin, with U = 2.7 eV on Mo: Mo, majority 0.99 × 3, 0.35 × 2 and minority 0.28 × 2, 0.09 × 3.", "The gap in r²SCAN+U+rVV10 may be too narrow, but a U on Mo or W can also open a gap in a crystal that is really a metal."]}, "run_times": {"relaxation_and_ground_state": ["The learned potential PET-MAD, first guess at the structure, which DFT may not use (10 atoms): 16 s on 4 vCPUs (AMD EPYC).", "Our DFT code, r²SCAN+U+rVV10 single point, 3 runs (10 atoms, spin-polarised): from 15 s (50 k-points, light settings) to 21 s (50 k-points) on 4 vCPUs (Intel Xeon), summing to 51 s.", "Our DFT code, r²SCAN+U+rVV10 single point, 3 runs (20 atoms, spin-polarised, light settings): from 8 s (25 k-points) to 22 s (32 k-points) on 16 vCPUs (Intel Xeon), summing to 52 s.", "Our DFT code, r²SCAN+U+rVV10 relaxation, 4 runs (spin-polarised): from 13 s (10 atoms, 196 k-points, 2 steps) to 83 s (20 atoms, 100 k-points, 2 steps) on 16 vCPUs (Intel Xeon), summing to 2.2 min.", "Our DFT code, r²SCAN+U+rVV10 single point (10 atoms, 50 k-points, light settings): 29 s on 4 vCPUs (Intel Xeon).", "Our DFT code, r²SCAN+U+rVV10 single point with band energies, 3 runs (20 atoms, spin-polarised): from 18 s (18 k-points, bands at 9 k-points) to 98 s (100 k-points, bands at 88 k-points) on 16 vCPUs (Intel Xeon), summing to 3.1 min.", "Our DFT code, r²SCAN+U+rVV10+SOC single point with band energies, 2 runs (20 atoms, 18 k-points): 38 s (bands at 9 k-points) and 79 s (with a search for the band edges over many further k-points) on 16 vCPUs (Intel Xeon).", "Together these used 2.3 vCPU-hours."]}}